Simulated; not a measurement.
{"formula": "CdSb", "space_group": "Pbca", "property": "the elastic constants, and the bulk, shear and Young's moduli, in HSE06", "method": {"name": "small strains in HSE06, starting from the crystal as relaxed in HSE06", "program": "dft", "run_in": "HSE06", "as_run": ["The DFT code strained the relaxed crystal in HSE06. Its stresses are corrected for a coarse k-mesh by runs of r²SCAN."], "in_general": "The crystal is relaxed in HSE06, with D3 dispersion if its ground state is in HSE06+D3 or has layers, chains or molecules, and strained slightly along each independent direction, in its magnetic order. Each cell's atoms are relaxed on a coarse k-mesh, and r²SCAN's change of stress on a fine one corrects for that, except in magnetic, correlated or nearly gapless insulators. The moduli are Hill's means at 0 K. The DFT code relaxes the crystal and each strained cell's atoms, and gives the stresses. Our own scripts combine them and fit the constants."}, "notes": ["The DFT code strained the relaxed crystal in HSE06. Its stresses are corrected for a coarse k-mesh by runs of r²SCAN."], "structure": {"cell": {"a": 6.523, "b": 8.337, "c": 8.647}, "sites": [["Cd", "8c", 0.0467, 0.1217, 0.1338], ["Sb", "8c", 0.1386, 0.5728, 0.897]], "relaxed_in": "HSE06", "starting_structure": "a measured one from the Crystallography Open Database"}, "values": {"bulk_modulus_in_HSE06_in_GPa": 45, "shear_modulus_in_HSE06_in_GPa": 22, "Young's_modulus_in_HSE06_in_GPa": 58}, "notes_on_the_results": {"notes": ["Elastic constants in GPa (atoms relaxed under strains of about 1%, x along a and y in the plane of a and b): C₁₁ = 69.2, C₁₂ = 32.9, C₁₃ = 26.3, C₂₂ = 83.9, C₂₃ = 31.0, C₃₃ = 73.2, C₄₄ = 16.5, C₅₅ = 28.0, C₆₆ = 24.3.", "A polycrystal, by Hill's mean: bulk modulus 44.9 GPa, shear modulus 22.5 GPa, Young's modulus 57.8 GPa, Poisson's ratio 0.29.", "Held at the hybrid's lattice and not its own, and with its atoms relaxed, r²SCAN gives a bulk modulus of 46.3 GPa and a shear modulus of 21.7 GPa."]}, "run_times": {"this_calculation": ["r²SCAN relaxation in a fixed cell for the elastic constants, 7 runs (16 atoms, 120 k-points): from 87 s (7 steps) to 3.1 min (5 steps) on 16 vCPUs, summing to 16 min.", "HSE06 relaxation in a fixed cell for the elastic constants, 6 runs (16 atoms, 8 k-points): from 5.2 min to 10 min (both of those: 7 steps) on 16 vCPUs, summing to 44 min.", "r²SCAN single point for the elastic constants, 6 runs (16 atoms, 8 k-points): 6 to 7 s each on 4 vCPUs (AMD EPYC), summing to 37 s.", "r²SCAN single point for the elastic constants, 6 runs (16 atoms, 120 k-points): 9 to 21 s each on 16 vCPUs (AMD EPYC), summing to 82 s.", "Together these used 16 vCPU-hours."]}}